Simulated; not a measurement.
{"formula": "CaCu3Ga2", "space_group": "P6/mmm", "property": "orbital make-up of the electronic states", "method": {"name": "r²SCAN, with Löwdin's projections of the states", "program": "our DFT code", "known_error": "In our tests on 61 crystals, our DFT code and VASP agreed within 0.05 eV on a centre and 1 point on a share nine times in ten, but another choice of orbitals often changes a share by 10 to 60% of itself, and typically moves a centre by 0.1 eV, or by 0.3 for an early metal's d and 0.7 for a metal's p."}, "notes": ["Our DFT code projects the states on free atoms' orbitals, made orthogonal by Löwdin's method, and our own script averages over energy, so counts and shares are approximate.", "A shell's centre is the mean energy of the middle 80% of its filled states, over all its element's atoms, and its marks are the means around their 10% and 90% points. Its count includes its share of the bonds, so a formally empty shell has one too.", "Energies are from the Fermi level, and states are counted down to −12 eV, or −17 for Ga 4s and Ga 4p. A shell may have gaps between its marks, so its centre is a mean and needn't be a level. Weight in a distant band can pull a mark far out, and the centre too.", "Densities of states are of both spins, and are converged to about 5%, except beside narrow peaks and in dips. Those at the Fermi level are averaged over about 0.1 eV, so beside a steep edge they take in its tail.", "The rest of the states lies in shells that aren't named, such as most elements' outer s, or in no orbital, as between the atoms. Most metals' empty p shells aren't projected on, so their neighbours' counts and shares take in part of that weight.", "The empty d shell of Ca is projected on for the shares, and not for the counts.", "The d shell of Ca is wide enough to take in part of the neighbours' states, so its weight at the Fermi level can be too high."], "structure": {"cell": {"a": 5.261, "c": 3.985}, "sites": [["Ca", "1a", 0, 0, 0], ["Cu", "3g", 0.5, 0, 0.5], ["Ga", "2c", "1/3", "2/3", 0]], "relaxed_in": "r²SCAN", "starting_structure": "a calculated one from the Alexandria database"}, "values": {"filled_shells": {"Cu 3d": {"electrons_per_atom": 9.7, "centre_eV": -3.39, "lower_mark_eV": -4.4, "upper_mark_eV": -2.5}, "Ga 4s": {"electrons_per_atom": 1.3, "centre_eV": -6.86, "lower_mark_eV": -9.5, "upper_mark_eV": -1.7}, "Ga 4p": {"electrons_per_atom": 2.8, "centre_eV": -3.38, "lower_mark_eV": -7.1, "upper_mark_eV": -0.6}}, "states_at_the_fermi_level_per_eV_per_atom": 0.36, "mean_states_per_eV_per_atom_in_ranges_from_the_fermi_level": {"−1.5 to 0 eV": 0.35, "−0.3 to 0 eV": 0.42, "0 to 0.3 eV": 0.35, "0 to 1.5 eV": 0.32}, "shares_at_the_fermi_level_percent": {"Ga 4p": 36, "Ca 3d": 24, "Cu 3d": 12, "Ga 4s": 5, "the rest": 24}, "states_at_the_fermi_level_per_eV_per_atom_of_its_element": {"Ca 3d": 0.52, "Cu 3d": 0.084, "Ga 4s": 0.05, "Ga 4p": 0.39}}, "ground_state": {"method": "r²SCAN", "program": "our DFT code", "energy_above_hull_meV_per_atom": 16, "magnetic_order": "none"}, "notes_on_the_results": {"notes": ["Within 1.5 eV of the Fermi level the density of states, per eV and atom and averaged over about 0.1 eV, is highest (0.42) at −0.15 eV. Within 1.5 eV of the Fermi level it is lowest (0.25) at +1.20 eV."]}, "run_times": {"this_property": ["Our DFT code, r²SCAN single point with density of states, 2 runs (6 atoms, 576 k-points, 3,825-point k-mesh for the density of states): 22 to 28 s each on 4 vCPUs (AMD EPYC).", "Of these, the runs added for the analysis of the shells (methods run: r²SCAN) used 1.9 vCPU-minutes.", "Of these, the runs added for the analysis of the Fermi level (methods run: r²SCAN) used 88 vCPU-seconds.", "A calculation may also rest on runs that weren't added for it."]}}